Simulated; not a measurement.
{"title": "On SnF₄(001), one Sn atom takes 3 SCH₃ in exchange for the surface's halide", "sort": "ligand exchange", "process": "A model of a step in thermal atomic layer etching. Materials and reagents are varied systematically, so this pair needn't be a known or workable etch.", "surface": "SnF₄(001). The reacting atom is one of the top Sn atoms, chosen for its low coordination. It starts with 6 F as neighbours, of which 2 F are terminal.", "notation": "Each energy is that of its equation's right side less the left, so it's negative where energy is released. What isn't in square brackets is a gas.", "series": [{"series": "On fluorides and fluorinated surfaces, a metal atom takes 3 SCH₃ in exchange for the surface's halide", "what_changes": "the surface", "here": "SnF₄(001)"}, {"series": "On SnF₄(001), one Sn atom takes 3 of an anionic ligand in exchange for the surface's halide", "what_changes": "the ligand", "here": "SCH₃"}, {"series": "On SnF₄(001), one Sn atom takes one SCH₃ after another", "what_changes": "their number", "here": 3}], "method": {"slab": "The slab was cut from the crystal, at r²SCAN+rVV10's lattice, as a stoichiometric and nonpolar one whose ending the learned potential PET-MAD chose. Both its sides were relaxed in r²SCAN+rVV10 before its lowest atoms were held. For this record DFT relaxed all but the 40 held atoms of the slab's 150 (Sn₃₀F₁₂₀), in a periodic cell of 12.84 by 12.84 Å at 90° (1.65 nm²) that is 30 Å high.", "dft": "Plane-wave PAW DFT in our DFT code, with a cutoff of 570 eV (around which the plane waves fade out), the Γ point alone, Gaussian smearing of 0.02 eV and a dipole correction. Each gas is one molecule in a box, at the same cutoff. Structures were converged on r²SCAN+rVV10's own forces, to 0.03 eV/Å unless a doubt says otherwise, by our optimiser, in which a learned potential only chooses the next point. Each energy is then a single point with a search for lower electronic states, magnetic ones included. The values in HSE06-D3(BJ), rev-vdW-DF2, RPBE and ωB97M-V are such single points on r²SCAN+rVV10's structures, and not those methods' own minima or saddles. RPBE has no dispersion term, so can put a state that dispersion binds, as it does a large adsorbed molecule, far too high.", "search": "Each changed surface was searched with the potential PET-MAD-S 1.6, learned from r²SCAN without spin, with D3(BJ) added, in 432 to 480 relaxations from random starts, short hot dynamics, ligands placed anew and hops of anions. Only forms in which every ligand is whole and bonded to the reacting atom, and no other metal atom has moved by over 1.6 Å, were counted. Those counts include a deeper search, from new starts and with more moves of anions, for the surface with 2 SCH₃ on its Sn atom and 2 F fewer, the surface with 3 SCH₃ on its Sn atom and 3 F fewer and the surface without its Sn atom and 4 F. The vacancy was also searched without the limit on moves, which gained 0.1 eV at most. Molecules' shapes and spins were searched with the learned potential OrbMol-v2. DFT relaxed the lowest one or few of each, and its own lowest is given. A lower form may exist.", "crystal": "The bulk crystal is SnF₄ in the space group I4/mmm, relaxed in r²SCAN+rVV10, with a 6×6×7 mesh of k-points."}, "known_errors": ["This sort missed our check against the temperatures at which chlorosilanes and TiCl₄ begin to etch fluoride powders, which tests only an order. Over 17 cases, the energy of an atom's whole removal from one flat face in r²SCAN+rVV10 put 28 of 38 like pairs (74%) in the measured order, where the mark was 75% and chance gives 50%. Those cases rest on seven slabs, and no other ligand or sort of surface was tested.", "A search with twice the effort and another seed led DFT to a form of one of the changed surfaces over 0.1 eV lower in 11 of 46 repeated cases (by up to 1.33 eV). Those repeats were made without any deeper search. On halides, slabs with 1.5 to 2.1 times the atoms changed 12 cases' energies by 0.076 eV on average (2.1% of their mean size), and by at most 0.22. VASP, on the same structures and where it found the same total moments, changed 26 cases' energies by 0.035 eV on average (1.3% of their mean size), and by at most 0.18. A finer k-mesh changed 24 cases' energies by 0.007 eV on average (0.2% of their mean size), and by at most 0.08.", "With two or more ligands on the atom, one search alone can miss a far lower form. ", "Molecules and crystals passed our check of the changes between like cases, against measured or tabulated enthalpies, which include the vibrations that these energies lack. r²SCAN+rVV10's mean errors, with their shares of the enthalpies' mean size, were 0.17 eV (5%) for 19 sublimations of halides, 0.10 eV (9%) for 13 gaseous dimers and adducts, 0.31 eV (33%) for 9 gas reactions that each exchange two to four F for Cl (half of it from InF₃ alone) and 0.33 eV (35%) for 4 reactions that form gaseous acetylacetonates. In the first two groups its values mostly lie above the enthalpies. On r²SCAN+rVV10's structures the four shares were 4, 8, 50 and 52% in HSE06-D3(BJ); 11, 10, 39 and 46% in rev-vdW-DF2; 43, 42, 41 and 53% in RPBE; 4, 5, 35 and 24% in ωB97M-V.", "Energies are electronic ones, extrapolated to no smearing, with no zero-point, thermal or entropy terms and no spin–orbit coupling. They hold for this slab and coverage, and the slab's size wasn't varied for this case.", "These are differences between minima. No barrier was calculated, nor any decomposition of the ligands, and each gas is the one written molecule, though some would condense or form larger ones."], "values": [{"quantity": "energy to take up the last ligand from its acid", "definition": "[the surface with 2 SCH₃ on its Sn atom and 2 F fewer] + CH₃SH → [the surface with 3 SCH₃ on its Sn atom and 3 F fewer] + HF", "eV": {"r²SCAN+rVV10": 0.3, "HSE06-D3(BJ)": 0.07, "rev-vdW-DF2": -0.06, "RPBE": 0.12, "ωB97M-V": 0.32}, "agreement": "The 4 methods with dispersion disagree on the sign, and span 0.38 eV, or 127% of r²SCAN+rVV10's value. RPBE, without dispersion, has the same sign as r²SCAN+rVV10."}, {"quantity": "energy for the atom to leave with its ligands", "definition": "[the surface with 3 SCH₃ on its Sn atom and 3 F fewer] → [the surface without its Sn atom and 4 F] + SnF(SCH₃)₃", "eV": {"r²SCAN+rVV10": 3.84, "HSE06-D3(BJ)": 3.55, "rev-vdW-DF2": 3.03, "RPBE": 0.45, "ωB97M-V": 3.54}, "agreement": "The 4 methods with dispersion agree on the sign, and span 0.81 eV, or 21% of r²SCAN+rVV10's value. RPBE, without dispersion, has the same sign as r²SCAN+rVV10."}, {"quantity": "energy for the atom to leave as its plain halide", "definition": "[the starting surface] → [the surface without its Sn atom and 4 F] + SnF₄", "eV": {"r²SCAN+rVV10": 4.56, "HSE06-D3(BJ)": 4.04, "rev-vdW-DF2": 3.28, "RPBE": 1.47, "ωB97M-V": 4.3}, "agreement": "The 4 methods with dispersion agree on the sign, and span 1.28 eV, or 28% of r²SCAN+rVV10's value. RPBE, without dispersion, has the same sign as r²SCAN+rVV10."}, {"quantity": "energy of the whole removal from this site", "definition": "[the starting surface] + 3 CH₃SH → [the surface without its Sn atom and 4 F] + SnF(SCH₃)₃ + 3 HF", "eV": {"r²SCAN+rVV10": 3.99, "HSE06-D3(BJ)": 3.12, "rev-vdW-DF2": 2.58, "RPBE": 1.04, "ωB97M-V": 3.68}, "agreement": "The 4 methods with dispersion agree on the sign, and span 1.41 eV, or 35% of r²SCAN+rVV10's value. RPBE, without dispersion, has the same sign as r²SCAN+rVV10."}, {"quantity": "energy of the whole removal from the bulk crystal", "definition": "[one Sn atom's share of the bulk crystal] + 3 CH₃SH → SnF(SCH₃)₃ + 3 HF", "eV": {"r²SCAN+rVV10": 1.56, "HSE06-D3(BJ)": 0.82, "rev-vdW-DF2": 0.77, "RPBE": -0.14, "ωB97M-V": 1.34}, "agreement": "The 4 methods with dispersion agree on the sign, and span 0.79 eV, or 51% of r²SCAN+rVV10's value. RPBE, without dispersion, has the opposite sign to r²SCAN+rVV10."}], "notes": ["In the search for the surface with 2 SCH₃ on its Sn atom and 2 F fewer, the learned potential met a form 0.69 eV below its own lowest, in which a ligand broke up or bonded to another atom than a metal's, and which DFT didn't calculate. That form was passed over, so the state may be metastable.", "In the search for the surface with 3 SCH₃ on its Sn atom and 3 F fewer, the learned potential met a form 1.20 eV below its own lowest, in which a ligand broke up or bonded to another atom than a metal's, and which DFT didn't calculate. That form was passed over, so the state may be metastable."], "states": {"about": "All of these are r²SCAN+rVV10's, unless a key names another method. An atom's number is its place in the cell, and a bonded neighbour is any atom within about 1.3 times the sum of the covalent radii. A slab's gap and edges are those of the whole thin slab at its k-points, surface states and underside included, so they aren't the material's own. Where a molecule has no bound empty level, its LUMO is a state of its box. The dipole is the whole cell's, and is positive where its positive end is on top. Numbers differ from state to state. Positions are those of the reacting atom, its ligands and their bonded neighbours, or of the atoms around a vacancy, with the vacuum along +z.", "each": [{"state": "the starting surface", "formula": "Sn₃₀F₁₂₀", "bonded_neighbours_Å": {"Sn13": "F79 1.87, F80 1.89, F78 2.03, F83 2.03, F117 2.03, F92 2.03"}, "bonds_that_tie_it_to_the_surface_Å": {"Sn13": [2.03, 2.03, 2.03, 2.03]}, "bader_charges_e": {"Sn13": 2.87}, "gap_eV": {"r²SCAN+rVV10": 4.47, "HSE06-D3(BJ)": 5.94}, "band_edges_from_the_vacuum_eV": {"r²SCAN+rVV10": {"highest_filled": -11.32, "lowest_empty": -6.85}, "HSE06-D3(BJ)": {"highest_filled": -12.55, "lowest_empty": -6.61}}, "dipole_e_Å": 0.0, "positions_Å": "Sn13 6.42 0.00 15.54; F78 7.06 1.93 15.56; F79 6.42 0.00 17.41; F80 6.42 0.00 13.65; F83 8.35 -0.64 15.56; F92 5.78 -1.93 15.56; F117 4.49 0.64 15.56"}, {"state": "the surface with 2 SCH₃ on its Sn atom and 2 F fewer", "formula": "Sn₃₀C₂H₆S₂F₁₁₈", "other_starts_relaxed_by_dft_lie_higher_by_eV": [0.0, 0.0], "bonded_neighbours_Å": {"Sn13": "F78 1.90, F90 2.09, F115 2.10, F81 2.10, S149 2.38, S154 2.54"}, "bonds_that_tie_it_to_the_surface_Å": {"Sn13": [2.09, 2.1, 2.1]}, "ligands'_bonds_to_metal_atoms_Å": ["SCH₃: S149–Sn13 2.38", "SCH₃: S154–Sn10 2.45, S154–Sn13 2.54"], "rise_from_its_starting_place_Å": 0.42, "bader_charges_e": {"Sn13": 2.34, "S149": -0.34, "S154": -0.45, "sum over the ligands": -0.46}, "gap_eV": {"r²SCAN+rVV10": 1.34, "HSE06-D3(BJ)": 2.21}, "dipole_e_Å": 0.88}, {"state": "the surface with 3 SCH₃ on its Sn atom and 3 F fewer", "formula": "Sn₃₀C₃H₉S₃F₁₁₇", "other_starts_relaxed_by_dft_lie_higher_by_eV": [0.01, 0.06, 0.34], "bonded_neighbours_Å": {"Sn13": "F79 1.92, F82 2.10, F78 2.11, S148 2.39, S158 2.56, S153 2.58"}, "bonds_that_tie_it_to_the_surface_Å": {"Sn13": [2.1, 2.11]}, "ligands'_bonds_to_metal_atoms_Å": ["SCH₃: S148–Sn13 2.39", "SCH₃: S153–Sn13 2.58, S153–Sn22 2.48", "SCH₃: S158–Sn13 2.56, S158–Sn16 2.48"], "rise_from_its_starting_place_Å": 0.74, "bader_charges_e": {"Sn13": 2.19, "S148": -0.38, "S153": -0.47, "S158": -0.47, "sum over the ligands": -0.79}, "gap_eV": {"r²SCAN+rVV10": 1.58, "HSE06-D3(BJ)": 2.45}, "band_edges_from_the_vacuum_eV": {"r²SCAN+rVV10": {"highest_filled": -7.0, "lowest_empty": -5.42}, "HSE06-D3(BJ)": {"highest_filled": -7.61, "lowest_empty": -5.16}}, "dipole_e_Å": 1.27, "positions_Å": "Sn13 6.66 0.14 16.28; Sn16 5.06 -3.98 15.70; Sn22 2.46 1.39 15.77; F78 7.64 1.91 15.70; F79 6.17 0.01 14.43; F82 8.40 -0.80 15.57; S148 7.44 0.08 18.53; C149 8.86 1.23 18.56; H150 9.64 0.89 17.90; H151 8.55 2.25 18.36; H152 9.22 1.15 19.59; S153 4.76 1.87 16.58; C154 4.52 2.17 18.35; H155 4.25 1.26 18.88; H156 5.47 2.57 18.71; H157 3.74 2.92 18.45; S158 4.89 -1.68 16.62; C159 4.81 -2.02 18.42; H160 4.67 -1.05 18.90; H161 3.94 -2.64 18.58; H162 5.71 -2.50 18.76"}, {"state": "CH₃SH", "formula": "CH₄S", "bonded_neighbours_Å": {"H1": "S2 1.34"}, "bader_charges_e": {"H1": -0.06, "S2": 0.02}}, {"state": "HF", "formula": "HF", "bonded_neighbours_Å": {"H1": "F2 0.92"}, "bader_charges_e": {"H1": 0.72, "F2": -0.72}}, {"state": "the surface without its Sn atom and 4 F", "formula": "Sn₂₉F₁₁₆", "other_starts_relaxed_by_dft_lie_higher_by_eV": [0.0, 0.07, 0.16], "bonded_neighbours_Å": {"F82": "Sn4 1.90", "F78": "Sn21 1.90", "F77": "Sn10 1.86", "F79": "Sn20 1.90", "Sn21": "F113 1.88, F78 1.90, F114 1.92, F123 2.08, F112 2.10, F143 2.13", "Sn15": "F92 1.86, F93 1.88, F102 2.00, F124 2.01, F91 2.04", "Sn10": "F77 1.86, F70 1.88, F67 2.00, F68 2.01, F69 2.04", "Sn20": "F105 1.89, F79 1.90, F111 2.02, F75 2.03, F99 2.04, F110 2.04"}, "gap_eV": {"r²SCAN+rVV10": 3.42, "HSE06-D3(BJ)": 4.88}, "dipole_e_Å": 0.05, "positions_Å": "Sn10 7.72 16.62 15.20; Sn15 5.11 9.08 15.18; Sn20 5.14 15.41 11.73; Sn21 2.71 14.12 15.61; F77 7.22 15.30 16.40; F78 4.50 13.52 15.63; F79 5.30 15.49 13.62; F82 8.34 12.18 15.63"}, {"state": "SnF(SCH₃)₃", "formula": "SnC₃H₉S₃F", "other_starts_relaxed_by_dft_lie_higher_by_eV": [0.09], "bonded_neighbours_Å": {"Sn1": "F2 1.94, S3 2.38, S13 2.38, S8 2.38"}, "bader_charges_e": {"Sn1": 1.81, "F2": -0.74, "S3": -0.43, "S8": -0.43, "S13": -0.43}, "homo_lumo_gap_eV": {"r²SCAN+rVV10": 3.83, "HSE06-D3(BJ)": 4.66}, "positions_Å": "Sn1 10.25 8.92 8.67; F2 9.82 9.51 6.86; S3 10.33 10.95 9.90; C4 11.34 11.92 8.71; H5 11.38 12.93 9.12; H6 12.34 11.51 8.64; H7 10.86 11.94 7.74; S8 12.34 7.82 8.41; C9 11.92 6.83 6.93; H10 11.59 7.48 6.12; H11 12.84 6.32 6.64; H12 11.15 6.09 7.15; S13 8.43 7.49 9.23; C14 7.08 8.57 8.62; H15 7.22 8.82 7.58; H16 7.00 9.47 9.22; H17 6.16 7.99 8.74"}, {"state": "SnF₄", "formula": "SnF₄", "bonded_neighbours_Å": {"Sn1": "F5 1.88, F4 1.88, F2 1.88, F3 1.88"}, "bader_charges_e": {"Sn1": 2.72, "F5": -0.68}}]}, "run_times": ["r²SCAN+rVV10 relaxation in our DFT code, with the learned potential PET-MAD choosing the steps, 17 runs (145 to 162 atoms): 52 to 241 s each on 16 vCPUs (AMD EPYC).", "r²SCAN+rVV10 single point in our DFT code, with a search for lower electronic states, 17 runs (145 to 162 atoms): 74 to 197 s each on 16 vCPUs (AMD EPYC, AMD EPYC 9755).", "search for low forms with the learned potential PET-MAD and D3(BJ), 9 runs (145 to 162 atoms): 1,946 to 8,498 s each on 16 vCPUs (AMD EPYC, Intel Xeon).", "search for low forms with the learned potential PET-MAD and D3(BJ) (150 atoms): 3,029 s on 32 vCPUs (AMD EPYC).", "rev-vdW-DF2 single point in our DFT code, with a search for lower electronic states, 5 runs (145 to 162 atoms): 54 to 97 s each on 16 vCPUs (AMD EPYC).", "RPBE single point in our DFT code, with a search for lower electronic states, 5 runs (145 to 162 atoms): 41 to 105 s each on 16 vCPUs (AMD EPYC).", "HSE06-D3(BJ) single point in our DFT code, with a search for lower electronic states, 4 runs (145 to 162 atoms): 19 to 26 s each on one H200.", "ωB97M-V single point in our DFT code, with a search for lower electronic states, 4 runs (145 to 162 atoms): 34 to 46 s each on one H200.", "search for a molecule's low forms with the learned potential OrbMol-v2, 4 runs (2 to 17 atoms): 11 to 66 s each on 8 vCPUs (AMD EPYC).", "r²SCAN+rVV10 relaxation of a molecule in our DFT code, with the learned potential OrbMol-v2 choosing the steps, 5 runs (2 to 17 atoms): 12 to 29 s each on 16 vCPUs (AMD EPYC).", "r²SCAN+rVV10 single point of a molecule in our DFT code, with a search for lower electronic states, 3 runs (2 to 6 atoms): 32 to 41 s each on 8 vCPUs (AMD EPYC).", "rev-vdW-DF2 single point of a molecule in our DFT code, with a search for lower electronic states, 3 runs (2 to 6 atoms): 18 to 25 s each on 8 vCPUs (AMD EPYC).", "RPBE single point of a molecule in our DFT code, with a search for lower electronic states, 3 runs (2 to 6 atoms): 9 to 13 s each on 8 vCPUs (AMD EPYC).", "HSE06-D3(BJ) single point of a molecule in our DFT code, with a search for lower electronic states, 2 runs (2 to 6 atoms): 19 to 25 s each on 8 vCPUs (AMD EPYC).", "ωB97M-V single point of a molecule in our DFT code, with a search for lower electronic states, 2 runs (2 to 6 atoms): 66 to 85 s each on 8 vCPUs (AMD EPYC).", "r²SCAN+rVV10 single point of a molecule in our DFT code, with a search for lower electronic states, 2 runs (17 atoms): 38 to 47 s each on 16 vCPUs (AMD EPYC).", "rev-vdW-DF2 single point of a molecule in our DFT code, with a search for lower electronic states (17 atoms): 27 s on 16 vCPUs (AMD EPYC).", "RPBE single point of a molecule in our DFT code, with a search for lower electronic states (17 atoms): 17 s on 16 vCPUs (AMD EPYC).", "HSE06-D3(BJ) single point of a molecule in our DFT code, with a search for lower electronic states, 2 runs (5 to 17 atoms): 10 to 11 s each on one H200.", "ωB97M-V single point of a molecule in our DFT code, with a search for lower electronic states, 2 runs (5 to 17 atoms): 13 to 35 s each on one H200.", "HSE06-D3(BJ) single point in our DFT code, with a search for lower electronic states (145 atoms): 587 s on 16 vCPUs (Intel Xeon 6975P-C).", "ωB97M-V single point in our DFT code, with a search for lower electronic states (145 atoms): 1,337 s on 16 vCPUs (AMD EPYC).", "r²SCAN+rVV10 single point of the bulk crystal in our DFT code, with a search for lower electronic states (5 atoms): 7 s on 16 vCPUs (AMD EPYC).", "rev-vdW-DF2 single point of the bulk crystal in our DFT code, with a search for lower electronic states (5 atoms): 5 s on 16 vCPUs (AMD EPYC).", "RPBE single point of the bulk crystal in our DFT code, with a search for lower electronic states (5 atoms): 6 s on 16 vCPUs (AMD EPYC).", "HSE06-D3(BJ) single point of the bulk crystal in our DFT code, with a search for lower electronic states (5 atoms): 16 s on one H200.", "ωB97M-V single point of the bulk crystal in our DFT code, with a search for lower electronic states (5 atoms): 18 s on one H100."]}